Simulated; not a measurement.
{"formula": "Ba3EuIr2O9", "space_group": "C2/c", "property": "Mössbauer parameters", "of": {"nucleus": "193Ir"}, "method": {"name": "r²SCAN", "program": "dft", "known_error": "These runs use the DFT code's usual PAW data, as the ground state did."}, "notes": ["The hyperfine field rests on the calculated magnetic order, leaves out its orbital and dipolar parts, which can be as large, and isn't given as a value. It has hardly been tested at this nucleus, and may be several times off.", "Spin–orbit coupling is left out, which can move the gradients at and beside Eu and Ir. In our tests it moved some heavy elements' by next to nothing, and Bi's in Bi₂Se₃ by over half.", "The gradients are those of the magnetic state, whose order, uneven filling of the orbitals or slight distortion can give a site a gradient or an asymmetry that the structure's symmetry forbids.", "The gradient at Ir depends on how its open d shell is filled, which spin–orbit coupling, left out here, can change. In our tests on four salts of Fe with nearly degenerate d orbitals, the splittings were mostly 1.6 to 3 times too large.", "The remaining notes are on the crystal's structure and ground state.", "r²SCAN can make the volume of a compound of divalent Eu 5% too small. It also binds trivalent Eu too weakly, by about 0.6 eV for each Eu atom beyond its usual error, in our test against measurement.", "r²SCAN can choose the wrong magnetic order in a metal."], "caution": "The crystal's structure or ground state is in some doubt; see the notes after the results.", "structure": {"cell": {"a": 5.927, "b": 10.255, "c": 14.679, "beta": 91.03}, "sites": [["Ba", "4e", 0, 0.0012, 0.25], ["Ba", "8f", 0.0029, 0.3337, 0.5945], ["Eu", "4a", 0, 0, 0], ["Ir", "8f", 0.0078, 0.3335, 0.1656], ["O", "4e", 0, 0.4916, 0.25], ["O", "8f", 0.0187, 0.1786, 0.0895], ["O", "8f", 0.2135, 0.4115, 0.417], ["O", "8f", 0.2359, 0.2546, 0.2558], ["O", "8f", 0.2501, 0.0892, 0.9044]], "relaxed_in": "r²SCAN", "starting_structure": "a guess, made by putting other elements into another crystal's structure, and relaxing or resizing it with learned potentials"}, "values": {"sites": {"Ir": {"isomer_shift_mm_per_s": -0.28, "quadrupole_splitting_mm_per_s": 4.61, "Vzz_1e21_V_per_m2": 29.9, "asymmetry": 0.08, "Vzz_axis": "at 55° to its shortest bond (to O)", "contact_hyperfine_field_T": null}}}, "ground_state": {"method": "r²SCAN", "program": "dft", "energy_above_hull_meV_per_atom": 2, "magnetic_order": "ferromagnetic"}, "notes_on_the_results": {"notes": ["The parameters are for atoms at rest. Velocities are for the γ ray of 73 keV. The splitting has the sign of eQVzz, for the ground level's tabulated quadrupole moment Q of +751 mb (Stone, IAEA, INDC(NDS)-0833, 2021).", "At Ir the calculation gives a contact hyperfine field of +10.6 T, counted as positive along the crystal's net spin moment.", "By Löwdin's projections in the DFT code, Ir's d orbitals hold 6.92 electrons, and dxy + dx²−y² − (dxz + dyz)/2 − dz² is +0.39, with z along the axis of Vzz. These counts move charge from anions to cations, so they compare only between sites with like neighbours, and to about 0.03 electron. A positive imbalance makes Vzz more positive, but uneven p orbitals, which aren't counted, often outweigh it.", "The isomer shift is against Ir metal, from the density at the nucleus by a straight line that is fitted to the measured shifts of 7 sites. So few sites make the known error itself unsure, and five of them are complex ions, which we calculated in salts of our own choice.", "The remaining notes are on the crystal's structure and ground state.", "Its Eu has a moment of about 6 μB, which marks it as trivalent, or nearly so. The real trivalent ion has no moment in its ground state, since its orbital moment, which is left out here, cancels its spin. r²SCAN also puts its one empty majority-spin 4f level at or just above the Fermi level, which closes any real gap or makes it far too narrow.", "r²SCAN puts europium's filled 4f states too high, which often closes a gap, and then makes its magnetic order unreliable. In that functional the crystal's electrons nearly fill whole bands, so the real one may well be a semiconductor.", "Spin–orbit coupling takes the ground state's density of states at the Fermi level from 0.26 to 0.38 per eV per atom."]}, "run_times": {"this_property": ["r²SCAN single point with electric field gradients (30 atoms, 252 k-points, spin-polarised): 1.9 min on 16 vCPUs (Intel Xeon).", "r²SCAN single point with electric field gradients on a coarser k-mesh as a check (30 atoms, 120 k-points, spin-polarised): 2.4 min on 16 vCPUs (Intel Xeon).", "r²SCAN single point (30 atoms, 252 k-points, spin-polarised): 7.5 min on 16 vCPUs (Intel Xeon).", "Together these used 3.2 vCPU-hours."]}}